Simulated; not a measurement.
{"formula": "Li2VBr4", "space_group": "Cmmm", "property": "effective masses", "method": {"name": "r²SCAN+U without spin–orbit coupling or phonons, as the bare bands' conductivity masses, averaged over each edge's carriers at 300 K", "program": "The DFT code and BoltzTraP2 26.3.1"}, "notes": ["A carrier's mass is the harmonic mean over directions.", "The distance to the next band is the least at one k-point, among the states within 0.1 eV of the edge.", "The moments are held in their order, which a real crystal may have lost at 300 K. Another order, even of nearly the same energy, can halve or double a heavy mass.", "These masses can depend strongly on the U, and with the same U two codes differed by a quarter in one of our tests. Real carriers in such a crystal may hop as small polarons, which are left out.", "The remaining notes are on the crystal's structure and ground state.", "In our tests on five chlorides and bromides, the gap in r²SCAN with a U was up to 1.5 eV too narrow.", "r²SCAN+U can choose the wrong magnetic order, or give one to a crystal that really has none."], "caution": "Some of these results are doubtful; see the notes after them.", "structure": {"cell": {"a": 7.783, "b": 10.997, "c": 3.834}, "sites": [["Li", "4e", 0.25, 0.25, 0], ["V", "2c", 0.5, 0, 0.5], ["Br", "4g", 0.2622, 0, 0], ["Br", "4j", 0, 0.2584, 0.5]], "relaxed_in": "r²SCAN+U (U = 1 eV on V)", "starting_structure": "a calculated one, made by putting other elements into a structure from the Materials Project or the Crystallography Open Database and relaxing it with the learned potential PET-OMat"}, "values": {"electron_mass_mₑ": 2.4, "electron_masses_by_direction_mₑ": {"along c": 1.4, "along a": 2.1, "along b": 23}, "electron_density_of_states_mass_mₑ": 4.0, "effective_density_of_conduction_states_at_300_K_per_cm3": 2e+20, "distance_to_the_next_conduction_band_of_its_spin_eV": 0.13, "hole_mass_mₑ": 7.6, "hole_masses_by_direction_mₑ": {"along c": 4.6, "along a": 8.7, "along b": 16}, "hole_density_of_states_mass_mₑ": 12, "effective_density_of_valence_states_at_300_K_per_cm3": 1.1e+21, "distance_to_the_next_valence_band_of_its_spin_eV": 0.0}, "ground_state": {"method": "r²SCAN+U", "program": "dft", "energy_above_hull_meV_per_atom": 3, "magnetic_order": "antiferromagnetic"}, "notes_on_the_results": {"notes": ["The magnetic cell is twice as large as the crystal's primitive cell. That folds the bands, so the next band can be the same one, brought from another wavevector.", "The remaining notes are on the crystal's structure and ground state.", "Learned potentials relaxed some other structures of this formula and put them higher, and DFT didn't calculate them, so one may still be lower."], "on_the_method": {"known_error": "We have no test on magnets or on bands as narrow as its holes', whose masses depend strongly on the functional and the U, and whose real carriers often hop as small polarons."}}, "run_times": {"this_property": ["r²SCAN+U single point with band energies, 6 runs (14 atoms, 128 k-points, spin-polarised): from 13 s (bands at 1 k-point) to 40 s (bands at 231 k-points) on 16 vCPUs, summing to 2.3 min.", "BoltzTraP2, band interpolation and Boltzmann transport (14 atoms, 10 bands, 467 irreducible k-points): 8 s on 4 vCPUs (AMD EPYC).", "Together these used 37 vCPU-minutes."]}}